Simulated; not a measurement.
{"formula": "Cr2AlC", "space_group": "P6_3/mmc", "property": "the elastic constants, and the bulk, shear and Young's moduli", "method": {"name": "small strains, starting from the crystal as relaxed in LDA", "program": "our DFT code", "run_in": "LDA", "as_run": ["Our DFT code strained the relaxed crystal, in LDA."], "in_general": "The cell is strained slightly along each independent direction, its atoms are relaxed, and the elastic constants are read from the stresses, in the ground state's own method and magnetic order. The moduli are Hill's means for a dense polycrystal at 0 K. They say how a perfect crystal gives at first, and nothing of when it yields or breaks. Our DFT code, VASP or ABINIT gives the forces and stresses, and our own scripts fit the constants to them. Outside our DFT code they also relax the atoms, and they correct VASP's stress for its cutoff."}, "notes": ["Our DFT code strained the relaxed crystal, in LDA."], "structure": {"cell": {"a": 2.79, "c": 12.477}, "sites": [["Cr", "4f", "1/3", "2/3", 0.5848], ["Al", "2c", "1/3", "2/3", 0.25], ["C", "2a", 0, 0, 0]], "relaxed_in": "LDA", "starting_structure": "a calculated one from the Materials Project"}, "values": {"bulk_modulus_in_GPa": 214, "shear_modulus_in_GPa": 152, "Young's_modulus_in_GPa": 368}, "notes_on_the_results": {"notes": ["Elastic constants in GPa (atoms relaxed under strains of about 2%, x along a and y in the plane of a and b): C₁₁ = 413, C₁₂ = 95.5, C₁₃ = 128, C₃₃ = 401, C₄₄ = 155.", "A polycrystal, by Hill's mean: bulk modulus 214 GPa, shear modulus 152 GPa, Young's modulus 368 GPa, Poisson's ratio 0.21."]}, "run_times": {"this_calculation": ["Our DFT code, LDA relaxation in a fixed cell for the elastic constants, 4 runs (8 atoms, 3,456 k-points): from 6 s (3 steps) to 59 s (4 steps) on 16 vCPUs, summing to 1.8 min."]}}